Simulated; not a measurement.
{"material": "amorphous SiO₂/largely crystalline HfO₂ with an oxide layer of 50% Be and 50% Ga", "family": "dipole layers between amorphous silica and largely crystalline hafnia", "design": {"dopant": "Be", "codopant": "Ga", "share": 50}, "added_cations_1e14_per_cm2": {"Be": 3.63, "Ga": 3.63}, "method": "Learned potentials made this structure. NEP89 quenched the two films, and PET-MAD relaxed them, and then, with every mass set to 25 u, melted the middle of the stack at 5000 K, held it at 3200 K for 4.5 ps, cooled it to 1400 K in 9 ps and then to 100 K, and relaxed it. r²SCAN at 500 eV (PAW, Γ point, dipole correction) then relaxed it for up to 12 steps, towards 0.12 eV/Å. Atoms tagged 0 stayed where the potentials put them, and those tagged 2 moved as one body. The undoped stacks' and crystalline oxides' values were calculated beforehand in the DFT code, with the same PAW files. A threshold shift is the vacuum step of a blank, which is the same stack with a layer of HfO₂, less this stack's.", "check_against_measurements": "This method missed its check: for six elements, differences between mean shifts were 0.32 V off, where 0.25 was allowed and predicting no change gives 0.44. That supports a large change's direction, and not its size. The other quantities are unchecked. No measured shift was compared for Be. No measured shift was compared for Ga.", "limits": "There is no silicon channel, gate metal or fixed charge, and the layer was put at the interface by hand. The potentials have no explicit long-range electrostatics. PET-MAD's energies favour large dipoles more than r²SCAN's do, so it probably exaggerates differences between layers. The slab's free faces can set its gap. The melt's height is fixed by an assumed volume for each oxide, which the added thickness mostly repeats.", "note": "This is one small glass. Its step scatters from glass to glass by 0.6 to 1.2 V, depending on the layer, so only the mean of many is a prediction. A state's shares are as the DFT code divides it among the atoms, and another division would give other shares.", "zero_of_the_shifts": "The blank only adds HfO₂ to HfO₂, which should shift nothing, yet its vacuum step lies 0.26 ± 0.05 V from that of the stack with no layer, for an unknown cause. So the zero of these shifts is unsure by about that much, and those from the blank were mostly more negative than the measured ones.", "threshold_shift_of_all_cells_V": {"mean": 0.03, "standard_error": 0.076, "cells": 126, "mean_from_the_stack_with_no_layer": 0.293}, "r2SCAN": {"vacuum_step_hafnia_less_silica_eV": 0.16, "slab_gap_eV": 2.769, "highest_filled_state_shares": {"O": 0.96, "Si": 0.0, "Hf": 0.04, "Ga": 0.0, "Be": 0.0}, "lowest_empty_state_shares": {"O": 0.54, "Si": 0.06, "Hf": 0.04, "Ga": 0.32, "Be": 0.03}, "threshold_shift_V": -1.719, "largest_force_left_eV_per_angstrom": 0.117, "dopants": {"Be": {"effective_coordination_number": 2.82, "oxygen_bond_angstrom": 1.567, "share_of_its_oxygens_on_Si": 0.55, "share_of_its_oxygens_on_Hf": 0.45}, "Ga": {"effective_coordination_number": 3.88, "oxygen_bond_angstrom": 1.843, "share_of_its_oxygens_on_Si": 0.6, "share_of_its_oxygens_on_Hf": 0.4}}, "Si_O_Si_bridges": 38, "oxygens_on_one_Si": 20, "O_O_bonds": 0}, "structure_from_the_learned_potentials": {"cell_angstrom": [10.5, 10.5, 28.0], "elements": "O O Si O O O O Si Si O O Si O O O Si O O Si Si Si O O Si O O O Si O O Si Si O O O O O Si Si O O O Si Si O O Si O O Si O O O O O O O O O Si O Si Si O O O O Si Si O O Si O Hf O Hf O Hf Hf O O Hf Hf O O O O Hf O O O O O O O Hf O Hf O Hf O Hf O O Hf O O Hf O O O Hf O Hf O O O O O Hf O O O Hf O O O O Hf Hf O Hf Hf Hf O O O Hf O O O O O Hf O Ga Be Be O O Ga O O Ga Be O Ga O O O Be O", "tags": "011101000101001110010010000011001100010010101110111010100001101011110111112211121121222211222112111112122111222222221111121112121221121222211222111111111111111111", "positions_angstrom": [[2.293, 9.936, 7.128], [7.131, 0.113, 10.306], [7.807, 4.954, 11.849], [2.82, 5.464, 10.732], [10.026, 10.475, 7.334], [6.937, 7.005, 15.016], [7.614, 9.796, 6.025], [3.198, 8.731, 6.534], [0.568, 2.601, 8.601], [4.547, 0.582, 10.21], [9.346, 1.275, 5.237], [3.621, 6.816, 11.13], [1.461, 1.271, 8.609], [9.196, 4.045, 5.368], [4.213, 4.124, 13.324], [6.437, 6.487, 9.677], [7.546, 6.331, 12.615], [6.15, 9.936, 8.18], [1.002, 10.329, 8.028], [8.124, 2.775, 14.076], [3.392, 6.002, 7.41], [3.493, 7.612, 7.687], [9.664, 6.316, 14.642], [0.441, 7.893, 5.734], [5.853, 1.203, 6.219], [0.282, 7.858, 7.375], [1.754, 5.787, 7.477], [6.083, 5.442, 6.676], [7.386, 7.801, 9.895], [4.943, 1.605, 12.642], [0.398, 6.431, 8.186], [9.341, 2.633, 6.157], [9.462, 4.996, 11.352], [3.961, 3.118, 10.475], [2.081, 8.043, 5.462], [0.166, 2.857, 7.059], [4.703, 9.292, 6.052], [3.066, 4.215, 9.711], [6.062, 10.117, 6.564], [10.09, 9.16, 5.152], [2.456, 1.416, 11.694], [6.029, 2.026, 8.679], [2.074, 0.326, 12.838], [9.2, 10.286, 5.928], [0.899, 9.834, 12.15], [1.554, 3.723, 9.325], [1.189, 8.696, 10.873], [9.614, 5.577, 7.59], [6.171, 8.873, 11.958], [4.013, 1.707, 11.275], [9.803, 2.723, 9.602], [6.267, 6.156, 8.119], [7.008, 5.13, 10.43], [4.55, 5.86, 6.209], [0.873, 9.421, 9.469], [10.116, 6.56, 5.222], [7.469, 5.895, 5.902], [5.995, 3.833, 6.68], [8.076, 2.392, 7.137], [5.925, 0.557, 9.345], [3.955, 6.683, 12.736], [9.087, 5.544, 6.013], [7.368, 9.124, 10.893], [3.85, 4.76, 8.38], [0.27, 7.594, 11.825], [3.942, 5.916, 15.179], [4.986, 6.869, 10.302], [3.39, 5.45, 13.709], [6.465, 2.39, 7.162], [8.787, 9.283, 11.575], [0.41, 6.487, 9.737], [8.527, 7.288, 15.243], [6.121, 1.37, 17.589], [4.721, 7.774, 15.783], [4.667, 0.634, 20.838], [8.159, 1.896, 22.417], [5.631, 8.958, 14.376], [7.775, 0.411, 18.565], [3.323, 4.968, 17.1], [6.405, 3.047, 22.846], [0.367, 2.968, 16.557], [2.617, 9.387, 17.294], [9.905, 4.482, 21.315], [6.549, 7.112, 18.362], [4.666, 5.884, 20.832], [9.912, 0.605, 22.791], [1.156, 0.639, 20.834], [4.661, 7.143, 22.414], [1.26, 7.922, 17.743], [8.392, 4.648, 17.088], [9.915, 8.297, 22.844], [8.162, 8.612, 21.031], [4.664, 8.611, 21.026], [2.861, 3.277, 15.643], [5.01, 3.891, 16.71], [4.66, 1.896, 22.417], [6.393, 9.629, 19.26], [6.788, 3.332, 17.484], [4.027, 6.855, 17.571], [4.818, 2.963, 14.826], [4.877, 9.334, 17.154], [1.157, 1.897, 22.416], [9.751, 7.237, 19.032], [1.156, 3.363, 21.024], [1.158, 7.147, 22.411], [3.16, 9.146, 19.194], [8.455, 2.267, 18.285], [1.712, 1.59, 16.028], [6.416, 0.606, 22.789], [4.659, 3.358, 21.022], [2.908, 5.854, 22.776], [9.912, 9.734, 21.318], [8.155, 5.889, 20.834], [2.908, 4.477, 21.312], [8.156, 3.362, 21.026], [1.15, 5.887, 20.831], [3.243, 0.85, 17.104], [2.668, 4.858, 18.968], [6.678, 4.455, 19.094], [0.363, 4.786, 15.065], [1.296, 5.443, 16.784], [2.909, 8.294, 22.842], [0.839, 10.332, 16.802], [4.99, 8.185, 18.938], [10.074, 4.67, 19.125], [6.41, 5.854, 22.79], [8.288, 1.148, 14.229], [6.409, 8.296, 22.848], [0.989, 6.185, 18.785], [6.415, 9.729, 21.32], [8.167, 0.639, 20.835], [9.982, 8.885, 17.616], [8.104, 6.054, 18.656], [6.408, 4.481, 21.316], [4.885, 0.998, 15.195], [9.907, 3.048, 22.844], [2.909, 0.605, 22.784], [8.161, 7.144, 22.418], [2.908, 3.046, 22.842], [1.78, 5.26, 13.753], [9.533, 9.96, 19.141], [1.161, 8.614, 21.02], [9.906, 5.855, 22.786], [2.912, 9.73, 21.317], [7.642, 3.525, 12.616], [9.711, 3.461, 17.824], [8.442, 10.471, 15.203], [9.93, 3.883, 10.437], [9.544, 3.501, 14.331], [6.885, 3.167, 15.112], [4.907, 10.462, 13.619], [1.461, 1.006, 14.154], [8.455, 10.213, 16.73], [9.843, 8.85, 12.898], [4.888, 0.581, 16.842], [8.945, 8.838, 14.51], [6.427, 7.64, 13.265], [3.007, 8.541, 15.523], [3.3, 9.851, 13.065], [8.769, 7.44, 16.811], [10.292, 6.328, 11.076], [2.681, 8.102, 10.855]]}, "structure_after_r2SCAN": {"cell_angstrom": [10.5, 10.5, 28.0], "elements": "O O Si O O O O Si Si O O Si O O O Si O O Si Si Si O O Si O O O Si O O Si Si O O O O O Si Si O O O Si Si O O Si O O Si O O O O O O O O O Si O Si Si O O O O Si Si O O Si O Hf O Hf O Hf Hf O O Hf Hf O O O O Hf O O O O O O O Hf O Hf O Hf O Hf O O Hf O O Hf O O O Hf O Hf O O O O O Hf O O O Hf O O O O Hf Hf O Hf Hf Hf O O O Hf O O O O O Hf O Ga Be Be O O Ga O O Ga Be O Ga O O O Be O", "tags": "011101000101001110010010000011001100010010101110111010100001101011110111112211121121222211222112111112122111222222221111121112121221121222211222111111111111111111", "positions_angstrom": [[2.293, 9.936, 7.128], [7.159, 0.131, 10.288], [7.812, 5.1, 11.898], [2.83, 5.527, 10.699], [10.026, 10.475, 7.334], [7.118, 7.349, 15.069], [7.614, 9.796, 6.025], [3.198, 8.731, 6.534], [0.568, 2.601, 8.601], [4.526, 0.589, 10.149], [9.346, 1.275, 5.237], [3.633, 6.887, 11.09], [1.461, 1.271, 8.609], [9.196, 4.045, 5.368], [4.364, 4.37, 13.45], [6.44, 6.543, 9.669], [7.562, 6.448, 12.691], [6.15, 9.936, 8.18], [1.002, 10.329, 8.028], [8.276, 3.066, 14.14], [3.392, 6.002, 7.41], [3.493, 7.612, 7.687], [9.826, 6.736, 14.625], [0.441, 7.893, 5.734], [5.853, 1.203, 6.219], [0.282, 7.858, 7.375], [1.754, 5.787, 7.477], [6.083, 5.442, 6.676], [7.428, 7.835, 9.846], [5.027, 1.702, 12.503], [0.398, 6.431, 8.186], [9.341, 2.633, 6.157], [9.444, 5.095, 11.352], [3.992, 3.175, 10.451], [2.081, 8.043, 5.462], [0.166, 2.857, 7.059], [4.703, 9.292, 6.052], [3.058, 4.245, 9.71], [6.062, 10.117, 6.564], [10.09, 9.16, 5.152], [2.478, 1.488, 11.637], [6.029, 2.026, 8.679], [2.117, 0.491, 12.867], [9.2, 10.286, 5.928], [0.955, 9.94, 12.185], [1.595, 3.708, 9.27], [1.235, 8.798, 10.896], [9.614, 5.577, 7.59], [6.146, 8.848, 11.87], [4.04, 1.746, 11.211], [9.807, 2.75, 9.605], [6.267, 6.156, 8.119], [7.001, 5.22, 10.481], [4.55, 5.86, 6.209], [0.853, 9.455, 9.476], [10.116, 6.56, 5.222], [7.469, 5.895, 5.902], [5.995, 3.833, 6.68], [8.076, 2.392, 7.137], [5.932, 0.557, 9.346], [3.959, 6.831, 12.683], [9.087, 5.544, 6.013], [7.382, 9.136, 10.879], [3.85, 4.76, 8.38], [0.31, 7.688, 11.803], [4.062, 6.294, 15.195], [4.974, 6.936, 10.224], [3.497, 5.693, 13.778], [6.465, 2.39, 7.162], [8.756, 9.283, 11.662], [0.412, 6.491, 9.728], [8.691, 7.664, 15.308], [6.335, 1.78, 17.577], [4.861, 8.152, 15.835], [4.9, 1.089, 20.889], [8.392, 2.35, 22.468], [5.759, 9.253, 14.342], [8.0, 0.823, 18.606], [3.51, 5.358, 17.16], [6.638, 3.502, 22.897], [0.534, 3.325, 16.557], [2.813, 9.81, 17.376], [10.138, 4.936, 21.366], [6.789, 7.539, 18.466], [4.9, 6.338, 20.884], [10.145, 1.06, 22.842], [1.389, 1.094, 20.885], [4.894, 7.598, 22.466], [1.473, 8.324, 17.792], [8.678, 5.05, 17.077], [10.148, 8.751, 22.895], [8.396, 9.066, 21.082], [4.897, 9.065, 21.077], [3.078, 3.612, 15.769], [5.238, 4.334, 16.789], [4.893, 2.351, 22.468], [6.601, 10.073, 19.301], [7.039, 3.744, 17.5], [4.268, 7.23, 17.618], [4.993, 3.312, 14.993], [5.08, 9.726, 17.188], [1.39, 2.351, 22.467], [9.973, 7.655, 19.087], [1.389, 3.818, 21.076], [1.392, 7.602, 22.462], [3.38, 9.555, 19.252], [8.687, 2.669, 18.303], [1.875, 1.936, 16.031], [6.649, 1.06, 22.84], [4.892, 3.812, 21.074], [3.142, 6.309, 22.828], [10.145, 10.188, 21.369], [8.388, 6.344, 20.885], [3.141, 4.932, 21.363], [8.39, 3.817, 21.078], [1.384, 6.342, 20.882], [3.439, 1.251, 17.107], [2.893, 5.286, 19.024], [6.955, 4.866, 19.113], [0.441, 5.148, 15.162], [1.454, 5.811, 16.844], [3.142, 8.748, 22.894], [1.026, 10.743, 16.87], [5.221, 8.606, 19.008], [10.292, 5.089, 19.177], [6.643, 6.309, 22.841], [8.467, 1.462, 14.305], [6.642, 8.75, 22.899], [1.209, 6.604, 18.845], [6.648, 10.184, 21.371], [8.4, 1.093, 20.887], [10.182, 9.275, 17.678], [8.335, 6.465, 18.702], [6.641, 4.935, 21.368], [5.058, 1.333, 15.193], [10.14, 3.502, 22.895], [3.142, 1.059, 22.836], [8.394, 7.598, 22.47], [3.141, 3.5, 22.893], [1.891, 5.461, 13.858], [9.755, 10.378, 19.181], [1.395, 9.068, 21.072], [10.139, 6.31, 22.838], [3.146, 10.184, 21.368], [7.702, 3.664, 12.656], [9.956, 3.868, 17.887], [8.637, 10.78, 15.255], [9.727, 3.883, 10.483], [9.663, 3.874, 14.327], [7.086, 3.514, 15.2], [4.94, 10.744, 13.664], [1.576, 1.284, 14.157], [8.651, 10.554, 16.784], [9.922, 8.941, 12.931], [5.097, 0.945, 16.88], [9.093, 9.189, 14.563], [6.548, 7.86, 13.315], [3.163, 8.941, 15.605], [3.351, 10.041, 13.141], [8.973, 7.8, 16.865], [10.332, 6.394, 11.078], [2.713, 8.193, 10.806]]}, "run_times": ["melt and quench of 2 cells with the learned potential PET-MAD, 64 runs (162 atoms): 2,162 to 5,181 s each on 4 vCPUs (AMD EPYC, Intel Xeon).", "r²SCAN relaxation, 127 runs (162 atoms): 99 to 544 s each on 16 vCPUs (AMD EPYC, Intel Xeon).", "HSE06 single point, 4 runs (162 atoms): 390 to 727 s each on 16 vCPUs (AMD EPYC, Intel Xeon)."]}